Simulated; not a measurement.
{"formula": "CsK3Na2Bi2", "space_group": "P3m1", "property": "Bader charges", "method": {"name": "r²SCAN+rVV10, with Bader's analysis of the density", "program": "our DFT code", "known_error": "In our tests on over 100 crystals, our DFT code's and VASP's mean charges of an element differed by 0.01 e in the median, and by about 0.3 e at most, in perchlorates, where our DFT code's match a calculation with all the electrons."}, "notes": ["Sites are numbered by element in the order of the structure's list, and are given only where an element's atoms differ by 0.05 e or more.", "A Bader charge is not an oxidation state: in a salt it's usually smaller, and in an alloy it also counts how the atoms share the space.", "Our own script averages the atoms' charges, and gives any maximum of the density on a bond between two like atoms of a non-metal or metalloid to those atoms.", "The values leave out spin–orbit coupling.", "The remaining notes are on the crystal's structure and ground state.", "Without spin–orbit coupling, the gap in r²SCAN+rVV10 of a compound of Pb, Bi or Po can be far wider than the real one, as it is in PbTe and Bi₂Te₃.", "With spin–orbit coupling a gap in r²SCAN+rVV10 is usually too narrow, so it needn't be nearer the real one than the gap without."], "values": {"mean_charges_e": {"Cs": 0.59, "K": 0.71, "Na": 0.74, "Bi": -2.1}, "charges_of_unlike_sites_e": {"Bi1": -2.14, "Bi2": -2.06}, "mean_basin_volumes_Å3": {"Cs": 45.6, "K": 27.0, "Na": 14.8, "Bi": 84.3}}, "structure": {"cell": {"a": 5.724, "c": 11.548}, "sites": [["Cs", "1a", 0, 0, 0], ["K", "1a", 0, 0, 0.3317], ["K", "1b", "1/3", "2/3", 0.497], ["K", "1b", "1/3", "2/3", 0.8176], ["Na", "1c", "2/3", "1/3", 0.1872], ["Na", "1c", "2/3", "1/3", 0.6516], ["Bi", "1a", 0, 0, 0.6552], ["Bi", "1b", "1/3", "2/3", 0.1778]], "relaxed_in": "r²SCAN+rVV10", "starting_structure": "a calculated one from the Open Quantum Materials Database"}, "ground_state": {"method": "r²SCAN+rVV10", "program": "our DFT code", "energy_above_hull_meV_per_atom": 24, "magnetic_order": "none"}, "run_times": {"this_property": ["Our DFT code, r²SCAN+rVV10 single point with Bader charges (8 atoms, 196 k-points): 45 s on 4 vCPUs (Intel Xeon)."]}}